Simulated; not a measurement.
{"formula": "LuScO3", "space_group": "P6_3/mmc", "property": "relaxed structure and formation energy", "method": {"name": "r²SCAN", "program": "dft", "known_error": "On oxides and halides in our tests, it missed measured formation enthalpies by 0.07 eV per atom and volumes by 1% on average. Its competing phases and elements may have used any of our builds. Put on one zero, their energies agreed within 0.13 meV per atom in nine of ten, but about one magnetic run in fifty ended in another state."}, "notes": ["A learned potential took the relaxation's first steps, and DFT finished it. No distortion of lower symmetry was looked for, except any that an order of spins or orbitals brings, so the crystal may be unstable against one.", "The hull is built from a list of measured and predicted phases of these elements, in the same method. Most of those were relaxed by a learned potential and then loosely by DFT, which in a few left the potential's cell as it was.", "In our tests the cohesive energies of 22 transition metals missed by 0.4 eV per atom on average, and a compound carries its elements' errors in proportion.", "A label such as O1 counts that element's sites, in the structure's order.", "The formation energy is relative to hcp Lu (ferromagnetic in r²SCAN, unlike the real metal; the moments lower that metal by about 25 meV per Lu atom), hcp Sc (ferromagnetic in r²SCAN, unlike the real metal; the moments lower that metal by about 40 meV per Sc atom) and O₂ molecules.", "The gap in r²SCAN is typically 20 to 30% too narrow, by our tests."], "values": {"formation_energy_eV_per_atom": -3.8, "energy_above_hull_meV_per_atom": 59, "cohesive_energy_eV_per_atom": 7.18, "band_gap_eV": 3.46, "gap_is_direct": false, "least_direct_gap_eV": 3.52, "density_g_per_cm3": 6.8, "volume_Å3_per_atom": 13.09, "magnetic_order": "none", "dimensions_of_bonding": 3, "is_polar": false, "nearest_neighbours_Å": {"Sc–O": 2.03, "Lu–O": 2.26}, "neighbours": {"Lu": "6 O at 2.26 Å [LuO₆ octahedron, angles 78 to 102°]", "Sc": "5 O (3 at 2.03 and 2 at 2.07 Å) [ScO₅ trigonal bipyramid]", "O1": "3 Sc at 2.03 Å", "O2": "1 Sc at 2.07 Å and 3 Lu at 2.26 Å"}, "shortest_distances_of_other_pairs_Å": {"Lu–Lu": 3.51, "Sc–Sc": 3.51, "Lu–Sc": 3.68}, "lowest_mixture_of_other_formulas": [{"formula": "Lu3ScO6", "space_group": "R-3", "share_of_atoms": 0.667, "formation_energy_eV_per_atom": -3.86, "structure_is_by_analogy": true}, {"formula": "Sc2O3", "space_group": "Ia-3", "share_of_atoms": 0.333, "formation_energy_eV_per_atom": -3.857, "structure_is_from": "the Materials Project"}], "energy_above_that_mixture_meV_per_atom": 59}, "structure": {"cell": {"a": 3.508, "c": 12.288}, "sites": [["Lu", "2a", 0, 0, 0], ["Sc", "2c", "1/3", "2/3", 0.25], ["O", "2b", 0, 0, 0.25], ["O", "4f", "1/3", "2/3", 0.0816]], "relaxed_in": "r²SCAN", "before_relaxation": {"source": "a calculated one from the Alexandria database", "space_group": "P6_3/mmc", "cell": {"a": 3.519, "c": 12.344}, "sites": [["Lu", "2a", 0, 0, 0], ["Sc", "2c", "1/3", "2/3", 0.25], ["O", "2b", 0, 0, 0.25], ["O", "4f", "1/3", "2/3", 0.0808]]}}, "notes_on_the_results": {"notes": ["Through its 6 O, Lu shares edges with 6 Lu, and corners with 6 Sc. Through its 5 O, Sc shares corners with 6 Lu and 6 Sc (Sc–O–Sc 120°).", "Another structure of this formula, one from the Materials Project in space group Pnma, lies 16 meV per atom below the crystal. That structure has a formation energy of −3.816 eV per atom and 11.9 Å³ per atom, and is listed with 20 atoms in its primitive cell. On its own mesh of k-points, that structure's gap is 5.2 eV in r²SCAN.", "The relaxed crystal is itself among the listed phases, one built by analogy.", "No moments survive from a start with parallel spins.", "The band gap is indirect, from Γ to K. The least direct gap lies at K."]}, "run_times": {"relaxation_and_ground_state": ["The learned potential PET-MAD, first guess at the structure, which DFT may not use (10 atoms): 9 s on 4 vCPUs (Intel Xeon).", "r²SCAN single point, 2 runs (10 atoms): 8 s (363 k-points) and 10 s (98 k-points, spin-polarised) on 4 vCPUs (AMD EPYC).", "r²SCAN relaxation (10 atoms, 98 k-points, 6 steps): 10 s on 4 vCPUs (AMD EPYC).", "r²SCAN single point with band energies, 2 runs (10 atoms, 98 k-points): 6 s (bands at 6 k-points) and 10 s (bands at 58 k-points) on 4 vCPUs (AMD EPYC).", "Together these used 3.5 vCPU-minutes."]}}